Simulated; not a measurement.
{"formula": "AlSnSbO6", "space_group": "P-31c", "property": "point defect", "of": {"defect": "Sb on Sn's site"}, "method": {"name": "HSE06 supercell at one k-point, with the atoms held where r²SCAN left them after a search in PBEsol, and corrected for its size", "program": "VASP 6.6.1, with our DFT code for the band gap and the permittivities, and pydefect 0.10.1 for the correction"}, "notes": ["Charges from +1 to −1 were calculated, in a supercell of 72 atoms whose images lie 10.0 Å apart. There, at one mean-value k-point, away from Γ, VASP relaxed nine defect structures with PBEsol, and then, with r²SCAN, the best at each charge that the defect held. A relaxation stops, often at its first step in the second functional, once it is predicted to gain under 4 meV more in the first or 8 meV in the second, and that gain is counted. One that runs out of steps may have up to 50 meV left. The size correction (after Kumagai and Oba) uses a static permittivity of 10.7 to 12.3 by axis.", "Only the nearest neighbours are listed, so longer bonds may be left out.", "The remaining notes are on the crystal's structure and ground state.", "The gap in r²SCAN is typically 20 to 30% too narrow, by our tests."], "caution": "Some of these results are doubtful; see the notes after them.", "values": {"host_band_gap_eV": 3.56, "stable_charges": [1, 0], "further_charges_may_be_stable": true, "transition_levels": [{"charges": "+1/0", "above_valence_band_eV": null, "below_conduction_band_eV": null}]}, "structure": {"cell": {"a": 4.997, "c": 8.867}, "sites": [["Al", "2c", "1/3", "2/3", 0.25], ["Sn", "2b", 0, 0, 0], ["Sb", "2d", "2/3", "1/3", 0.25], ["O", "12i", 0.0113, 0.3521, 0.1323]], "relaxed_in": "r²SCAN", "starting_structure": "a calculated one from the Alexandria database"}, "ground_state": {"method": "r²SCAN", "program": "our DFT code", "energy_above_hull_meV_per_atom": 42, "magnetic_order": "none"}, "notes_on_the_results": {"notes": ["VASP then ran HSE06 on two of the defect's structures and on the perfect cell, with the atoms held. Those are the states that were stable in r²SCAN or might become so, and the hybrid hasn't tested any other charge. The valence-band top is the perfect cell's highest level, moved by r²SCAN's step from its k-point to the true top, and the gap of 3.6 eV is HSE06's by our DFT code. These values leave out spin–orbit coupling, which hardly changes the ground state's gap.", "As the Fermi level rises through the gap, the defect's charge goes from +1 to 0. (+1/0) isn't settled: at a charge of 0, the study in r²SCAN, with self-interaction taken out, traps its electron, and the hybrid binds it less than that study does, and by under 0.6 eV if at all, on a structure from that study. It isn't known whether the defect can turn negative.", "Counting from the valence-band top, the study from r²SCAN's energies, in the same gap, has (+1/0) at 3.01 eV. That study's energy at a charge of 0 isn't plain r²SCAN's, whose self-interaction tends to spread a carrier. The trapped electron's energy is taken from its orbital, as calculated in the same structure without that carrier. Not all of that study's levels are settled.", "At a charge of +1, it has 6 O at 2.03 Å, where Sn had 6 O at 2.09 Å.", "With self-interaction taken out, the study in r²SCAN traps an electron 0.55 eV from the conduction-band bottom, at a charge of 0. Methods can differ by half an eV or more on such a carrier, even on one structure.", "These further numbers aren't settled. A state at a charge of 0 isn't counted, since a carrier is bound less than in r²SCAN with its self-interaction taken out. If it is counted, then by HSE06's own states, at +1 and 0, (+1/0) lies 0.04 eV below the conduction-band bottom.", "No starting structure put a second electron into the first one's distortion, so a state with two may lie lower than any here, which would deepen its level or add one.", "HSE06 often makes so wide a gap too narrow, by a few tenths of an eV or, in the widest, by over 2 eV, so levels may lie further from one edge or both than is given, and one just inside the true gap may be missed."], "on_the_method": {"known_error": "This sort of defect wasn't checked systematically, but donors' levels deeper than 0.1 eV were 0.3 eV from measured ones on average, and anion vacancies' 0.5 eV."}}, "run_times": {"this_property": ["Our DFT code, r²SCAN single point (18 atoms, 75 k-points): 11 s on 4 vCPUs (Intel Xeon).", "Our DFT code, HSE06 single point with band energies (18 atoms, 75 k-points, bands at 1 k-point): 76 s on 16 vCPUs (Intel Xeon).", "Our DFT code, r²SCAN single point with band energies (18 atoms, 144 k-points, bands at 4 k-points): 13 s on 4 vCPUs (Intel Xeon).", "Our DFT code, r²SCAN DFPT Γ-point phonons, permittivity and Born charges with their ground state (18 atoms, 75 k-points, further k-points of its own for the field's response): 55 s on 16 vCPUs (Intel Xeon).", "pydefect, finite-size charge corrections, 16 runs: 1 to 3 s each on 4 vCPUs, summing to 32 s.", "Its runs, timed or not, include those on the perfect crystal, and the semilocal search for the defect's structures."]}}